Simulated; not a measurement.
{"formula": "LaY4Sc2", "space_group": "P1", "property": "electric field gradients and quadrupole couplings", "method": {"name": "r²SCAN", "program": "dft", "known_error": "In our tests on 74 crystals, none a known magnet or with a U, 83 quadrupole couplings lay typically 10% from the measured ones, but small ones can be far off, and in four salts with nearly degenerate d orbitals Fe's Mössbauer splittings were mostly 1.6 to 3 times too large."}, "notes": ["The gradients are for atoms at rest. Vzz is the tensor's principal value of largest size. A coupling is the size of eQVzz/h, for the isotope's tabulated quadrupole moment Q (Stone, IAEA, INDC(NDS)-0833, 2021). A site's number counts its element's sites in the structure's order.", "The gradients are those of the magnetic state, whose order, uneven filling of the orbitals or slight distortion can give a site a gradient or an asymmetry that the structure's symmetry forbids. Where it makes a site's atoms differ, the largest is given. An NQR line leaves out the hyperfine field of that order, which would split it."], "caution": "Some of these results are doubtful; see the notes after them.", "structure": {"cell": {"a": 6.992, "b": 8.552, "c": 8.785, "alpha": 115.63, "beta": 100.18, "gamma": 101.2}, "sites": [["La", "1a", 0, 0, 0], ["La", "1a", 0.2907, 0.6814, 0.5657], ["Y", "1a", 0.0126, 0.8357, 0.307], ["Y", "1a", 0.1119, 0.5617, 0.9072], ["Y", "1a", 0.3902, 0.4144, 0.1625], ["Y", "1a", 0.4074, 0.238, 0.4451], ["Y", "1a", 0.5077, 0.0085, 0.0341], ["Y", "1a", 0.6107, 0.5655, 0.8956], ["Y", "1a", 0.7007, 0.116, 0.7213], ["Y", "1a", 0.9052, 0.2523, 0.4425], ["Sc", "1a", 0.2105, 0.1397, 0.7296], ["Sc", "1a", 0.5179, 0.8322, 0.2983], ["Sc", "1a", 0.7821, 0.6673, 0.5434], ["Sc", "1a", 0.8796, 0.4118, 0.159]], "relaxed_in": "r²SCAN", "starting_structure": "a calculated one from the Alexandria database"}, "values": {"sites": {"La1": {"Vzz_1e21_V_per_m2": -5.84, "asymmetry": 0.17, "isotope": "139La", "quadrupole_coupling_size_MHz": 29.1, "highest_NQR_line_MHz": 6.22}, "La2": {"Vzz_1e21_V_per_m2": 2.55, "asymmetry": 0.69, "isotope": "139La", "quadrupole_coupling_size_MHz": 12.7, "highest_NQR_line_MHz": 2.58}, "Y1": {"Vzz_1e21_V_per_m2": 3.06, "asymmetry": 0.49}, "Y2": {"Vzz_1e21_V_per_m2": -2.16, "asymmetry": 0.58}, "Y3": {"Vzz_1e21_V_per_m2": 3.43, "asymmetry": 0.5}, "Y4": {"Vzz_1e21_V_per_m2": 1.41, "asymmetry": 0.85}, "Y5": {"Vzz_1e21_V_per_m2": -4.19, "asymmetry": 0.44}, "Y6": {"Vzz_1e21_V_per_m2": -2.07, "asymmetry": 0.29}, "Y7": {"Vzz_1e21_V_per_m2": 3.88, "asymmetry": 0.79}, "Y8": {"Vzz_1e21_V_per_m2": -1.99, "asymmetry": 0.92}, "Sc1": {"Vzz_1e21_V_per_m2": 1.03, "asymmetry": 0.4, "Vzz_axis": "along its bonds to La and Y", "isotope": "45Sc", "quadrupole_coupling_size_MHz": 5.48, "highest_NQR_line_MHz": 1.15}, "Sc2": {"Vzz_1e21_V_per_m2": -0.53, "asymmetry": 0.39, "Vzz_axis": "towards a neighbouring Y", "isotope": "45Sc", "quadrupole_coupling_size_MHz": 2.82, "highest_NQR_line_MHz": 0.595}, "Sc3": {"Vzz_1e21_V_per_m2": -1.19, "asymmetry": 0.76, "Vzz_axis": "at 83° to its shortest bond (to Y)", "isotope": "45Sc", "quadrupole_coupling_size_MHz": 6.35, "highest_NQR_line_MHz": 1.28}, "Sc4": {"Vzz_1e21_V_per_m2": -0.78, "asymmetry": 0.35, "Vzz_axis": "at 84° to its shortest bond (to Y)", "isotope": "45Sc", "quadrupole_coupling_size_MHz": 4.17, "highest_NQR_line_MHz": 0.883}}}, "ground_state": {"method": "r²SCAN", "program": "dft", "energy_above_hull_meV_per_atom": 82, "magnetic_order": "antiferromagnetic", "kind_of_order_is_decided_in_this_method": false}, "notes_on_the_results": {"notes": ["At La1, La2, Y1, Y2, Y3, Y4, Y5, Y6, Y7 and Y8, a coarser mesh of k-points may change the gradient by up to a quarter, or by 0.04 × 10²¹ V/m² where it is small.", "Where the asymmetry is near 1, Vzz's sign and axis say little.", "The remaining notes are on the crystal's structure and ground state.", "The magnetic order is undecided, since the lowest states are too close to rank with confidence. DFT often gives a metal weak moments that the real one lacks, so this one's may not be real."]}, "run_times": {"this_property": ["r²SCAN single point with electric field gradients, with its SCF unconverged, 4 runs (28 atoms, spin-polarised): from 15 min (72 k-points) to 61 min (126 k-points) on 16 vCPUs (AMD EPYC), summing to 2.2 h.", "r²SCAN single point with electric field gradients, 2 runs (28 atoms, spin-polarised): 17 min (72 k-points) and 34 min (126 k-points) on 32 vCPUs (AMD EPYC).", "Together these used 62 vCPU-hours."]}}